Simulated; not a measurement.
{"formula": "BaPb2GeCl8", "space_group": "P2/m", "property": "refractive index and optical absorption", "method": {"name": "r²SCAN with spin–orbit coupling, by independent particles, with the shift that would give HSE06's gap without the coupling, and without excitons, local fields or phonons", "program": "dft", "known_error": "In our tests it missed 15 measured gaps of compounds of Tl, Pb or Bi by 0.4 eV on average, mostly too low, and eight refractive indices were 4% too high."}, "notes": ["Each transition is smeared by 0.1 eV, which limits how well an onset is placed.", "In our tests on five halides of Tl or Pb, HSE06's gap with the coupling was 0.4 to 1.0 eV narrower than the measured one.", "The remaining notes are on the crystal's structure and ground state.", "Without spin–orbit coupling, the gap in r²SCAN+rVV10 of a halide of Tl or Pb is typically about 10% too narrow.", "With spin–orbit coupling a gap in r²SCAN+rVV10 is usually too narrow, so it needn't be nearer the real one than the gap without."], "caution": "The crystal's structure or ground state is in some doubt; see the notes after the results.", "structure": {"cell": {"a": 6.923, "b": 9.542, "c": 5.107, "beta": 84.95}, "sites": [["Ba", "1a", 0, 0, 0], ["Pb", "2l", 0.5, 0.2632, 0.5], ["Ge", "1b", 0, 0.5, 0], ["Cl", "2m", 0.2585, 0, 0.4833], ["Cl", "2n", 0.2322, 0.5, 0.5332], ["Cl", "4o", 0.2505, 0.2732, 0.0263]], "relaxed_in": "r²SCAN+rVV10", "starting_structure": "a calculated one from the Alexandria database"}, "values": {"refractive_index_at_long_wavelengths": 2.07, "electronic_permittivity": 4.29, "refractive_index_at_589_nm": 2.15, "refractive_index_at_589_nm_by_polarisation": {"at 22° from c": 2.12, "along b": 2.17, "at 27° from a": 2.17}, "birefringence_at_long_wavelengths": 0.047, "birefringence_at_589_nm": 0.051, "abbe_number": 18, "onset_of_direct_absorption_at_1_per_μm_eV": 3.96, "onset_above_band_gap_eV": 0.18, "onset_of_direct_absorption_at_10_per_μm_eV": 4.37, "direct_absorption_at_589_nm_per_μm": 0, "efficiency_of_an_ideal_solar_cell_0.5_μm_thick_by_direct_absorption_percent": 0.1}, "ground_state": {"method": "r²SCAN+rVV10", "program": "dft", "energy_above_hull_meV_per_atom": 87, "magnetic_order": "none"}, "notes_on_the_results": {"notes": ["Every transition is moved up by 0.57 eV, which without the coupling would make the least direct gap 4.37 eV, as in HSE06. The coupling narrows r²SCAN's least direct gap by 0.50 eV, to 3.30 eV, which the shift makes 3.87 eV. It narrows r²SCAN's band gap by 0.47 eV, and the same change turns the 4.25 eV in HSE06 into 3.78 eV.", "Some polarisation reaches 1 per μm at 3.87 eV, and at 4.20 eV all of them do, a spread of 0.33 eV. The first polarisation lies at 39° from c and the last along b, 90° apart.", "Up to 11 eV, the mean ε₂, smoothed by 0.1 eV, has peaks of 5.6 at 5.5 eV, 6.2 at 6.9 eV and 2.6 at 9.6 eV.", "Without the coupling, by the same functional and shift, absorption would reach 1 per μm at 4.37 eV, which is 0.12 eV above its band gap of 4.25 eV; the spread between polarisations would be 0.19 eV; the index at 589 nm would be 2.12; the Abbe number would be 20.8; a film's efficiency would be 0.0%.", "The remaining notes are on the crystal's structure and ground state.", "The crystal's relaxation moved far from the starting structure."]}, "run_times": {"this_property": ["r²SCAN single point, 2 runs (12 atoms): 13 s (36 k-points) and 44 s (120 k-points) on 4 vCPUs (Intel Xeon).", "r²SCAN single point with band energies, 2 runs (12 atoms, 36 k-points): 9 s (bands at 96 k-points) and 9 s (bands at 51 k-points) on 16 vCPUs (Intel Xeon).", "r²SCAN single point with band energies (12 atoms, 36 k-points, bands at 15 k-points): 19 s on 4 vCPUs (Intel Xeon).", "HSE06 single point with band energies (12 atoms, 18 k-points, bands at 9 k-points): 22 s on 16 vCPUs (Intel Xeon).", "r²SCAN+SOC single point with band energies (12 atoms, 36 k-points, with a search for the band edges over many further k-points): 25 s on 16 vCPUs (Intel Xeon).", "r²SCAN+SOC single point with independent-particle optics (12 atoms, 45 k-points, 1,215-point k-mesh for the optics, 238 bands): 13 min on 16 vCPUs (Intel Xeon).", "r²SCAN single point with independent-particle optics (12 atoms, 45 k-points, 1,215-point k-mesh for the optics, 119 bands): 45 s on 16 vCPUs (Intel Xeon).", "r²SCAN single point with independent-particle optics (12 atoms, 48 k-points, 24-point k-mesh for the optics, 119 bands, k·p interpolation between the k-points): 96 s on 4 vCPUs (Intel Xeon).", "Together these used 4.2 vCPU-hours."]}}